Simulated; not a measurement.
{"property": "core-level binding energies and their shifts (XPS)", "surface": "hydroxylated monoclinic ZrO₂(-111), with 4.5 bridging OH per nm²", "species": "SiH2I2 (diiodosilane), after a reaction on the surface. It is split into SiH2 (bonded to the surface's O and Zr), I (bonded to the surface's Zr) and I (with no bond to the surface). Within the adsorbate 2 I–Si bonds opened. Within the slab 2 Zr–O bonds opened and 2 Zr–O bonds formed.", "structure_from": "r²SCAN+rVV10 in our DFT code relaxed it, after a search with a learned potential. That search was for the whole adsorbate and met this product on the way, so other products may lie lower, and the barrier to it wasn't calculated. In that functional it lies at -2.64 eV from the clean slab and the free adsorbate.", "series": ["Core levels of the products of the adsorption of the disubstituted silanes, SiH2X2, on hydroxylated monoclinic ZrO₂(-111), with 4.5 bridging OH per nm², changing the group X", "Core levels of the products of the adsorption of SiH2I2 on hydroxylated crystalline oxides, changing the oxide", "Core levels of the products of the adsorption of SiH2I2 on monoclinic ZrO₂(-111), changing how the surface is ended"], "slab": "The slab was cut from the bulk crystal, with 3 trilayers, of which the lowest is held. Water was split on it, at places that were sought with the learned potential PET-MAD and ranked in r²SCAN+rVV10. Its back has the same ending, which is held too. Here its cell has 14 H, 78 O, 36 Zr, Si and 2 I in all, on 1.33 nm², which makes 0.75 of the added species per nm². Every OH bridges two Zr, whereas half of those on the like face of HfO₂ are terminal, so the two differ in their sites as well as their cation.", "definition": "A binding energy is the energy that takes one electron out of that atom's core shell, with the other electrons relaxed and the nuclei held, as in the main line of an X-ray photoelectron spectrum (XPS). It counts from the clean face's vacuum level, with the substrate's own lines held where they are on the clean face, as spectra are aligned in practice. A measured spectrum counts from the sample's Fermi level, and so lies several eV lower, so it's the distances between the lines here, the substrate's included, that compare with one. A shift is this line less the other, so that a positive one is a higher binding energy. Its initial-state part is the change in the depth of the shell's Kohn–Sham level without a hole, and its final-state part is the rest, which is negative where the hole is better screened. Satellites, multiplets and vibrations are left out.", "method": "Plane-wave PAW DFT in VASP 6.6.1, in r²SCAN, HSE06 and PBEsol, all on that one structure, with a cutoff of 450 eV, real-space projectors, Gaussian smearing of 0.05 eV, the Γ point, and the Coulomb kernel cut off across the vacuum. The PAW files are H, O, Zr_sv, Si_GW and I. Each energy is the difference of two self-consistent total energies, with and without the hole (ΔSCF). The hole is spherical and has no spin, and the rest of the core is frozen. The runs have no spin. The electron leaves the slab. Our own classical correction turns the thin slab, with a hole in every cell, into a thick solid with one hole. It treats the hole as a charge in a layered dielectric (after Komsa and Pasquarello, Phys. Rev. Lett. 110, 095505, 2013), whose permittivity is the slab's own answer to a field in r²SCAN. With a hole the bands' fillings are held, with few or no empty bands, so VASP's warnings of too few bands and of their order are expected. The energy is minimised until a step gains under 3 meV, or for at most 16 steps (twice, if those still gain over 30), in PBEsol from the ground state's orbitals, and then in each other functional from the last one's. That aims at the state which grows out of the ground state, though where the hole pulls an empty level down, electrons can drift into it. Charges are Bader's, from critic2, and count the hole's own. They're only a rough guide to a shift, since a hole makes its atom's basin swell, and the border between two atoms of one element moves easily. So a species' gain of Bader electrons overstates what the hole draws from the slab, most of all where its atom is bonded to the surface. A bond here is a distance within about 0.4 Å of the sum of two covalent radii. For H that is 0.3 Å, so a line's fragment may be named without an H that bridges to the surface.", "scale": "The calculation gives only differences, so each functional is made to match one measured line of each element, which no shift depends on: Si 2p3/2 at 107.1 eV in SiH4 gas (our estimate from the 107.3 eV that Ozaki et al., 2016 give for Si 2p, which we take for the doublet's centre); I 3d5/2 at 627.56 eV in HI gas (as given by Beach, 1985); Zr 3d5/2 at 178.8 eV from the Fermi level in zirconium (as given by the X-Ray Data Booklet), with HSE06 made to match r²SCAN on ZrCl4 gas instead; O 1s at 539.9 eV in H2O gas (as given by Ozaki et al., 2016). ", "known_errors": "Our lab check was on OH, water and small molecules on oxides, half of them on TiO₂. r²SCAN missed 14 measured shifts between two lines of one element in one sample by 0.30 eV on average, or 11% of their mean size (HSE06 by 0.31 eV and PBEsol by 0.29 eV), and by 1.1 at most, and had the right sign in 14 of the 14 of 0.2 eV or more. It missed 4 distances between lines of unlike elements by 0.34 eV on average, or 0.16% (HSE06 by 0.26 eV and PBEsol by 0.53 eV), and by 0.5 at most. That met our own marks. It had no case like this one, with such a species on this sort of substrate, so these values' errors may be larger. A transition metal's own line in a compound is less sure: r²SCAN missed 6 measured shifts of Ti, Cr, Fe and Co between gases by 0.45 eV on average, or 18% (HSE06 by 0.30 eV). The scale of Zr is set in a metallic crystal, and carries over to other materials less well. On such scales r²SCAN's binding energies of gases were off from measurements by -0.1 to +0.1 eV for Sn, -1.2 to -0.3 eV for Ti, -1.1 to -0.3 eV for Cr, +0.3 to +0.4 eV for Fe and +0.2 to +0.9 eV for Co (at most 0.3%), and no other element was tested. A distance between such a line and another element's has that error too, and shifts between like compounds should be surer. On the molecules by which we chose the PAW files, r²SCAN's shifts differed on average from those of all-electron PySCF, whose whole core relaxes, by 0.18 eV for Si (7%; 6 molecules; 0.11 eV in the final-state part alone), 0.05 eV for I (1%; 3 molecules; 0.32 eV in the final-state part alone), 0.05 eV for Zr (2%; 4 molecules; 0.05 eV in the final-state part alone) and 0.03 eV for O (2%; 8 molecules; 0.05 eV in the final-state part alone). In tests on a few insulators and semiconductors, a line moved by 0.03 eV on average and 0.16 at most with the holes twice as far apart, at the same coverage (21 holes, in PBEsol); by 0.03 eV on average and 0.10 at most with a thicker slab (9 holes, in PBEsol); by 0.01 eV on average and 0.08 at most with a finer k-mesh (15 holes, in PBEsol); by 0.03 eV on average and 0.13 at most with a cutoff of 600 eV and exact projectors (9 holes, in r²SCAN). Between our thin slabs of one compound, the distance of the substrate's own lines from each other varies by up to about 0.4 eV (0.7 in SrTiO₃). No shift of a surface species from a free molecule was checked against measurements, and such a one also has the error of the face's vacuum level. The lines are for this coverage, and include the field of the species in the other cells. In three PBEsol tests outside metals, a quarter of the coverage moved a line by 0.14 to 0.37 eV, or 14 to 27% of the species' change to the vacuum level. A line also depends on its structure: bonds 0.02 Å shorter moved one molecule's Hf 4f by 0.22 eV.", "not_calculated": "The lines of 3 further sorts of atom in or beside the species.", "substrate": {"about": "Its own lines are of a hole on one atom near the clean slab's middle, which is only 5 Å under its outermost atoms, moved by their initial-state shifts to the mean of that element's atoms there.", "binding_energy_eV": {"Zr 3d5/2": {"r²SCAN": 186.1, "HSE06": 186.12, "PBEsol": 185.78}, "O 1s": {"r²SCAN": 534.66, "HSE06": 534.63, "PBEsol": 534.83}}, "standard_deviation_of_those_atoms'_levels_in_r²SCAN_eV": {"Zr": 0.05, "O": 0.22}, "electronic_permittivity_in_the_slab's_middle_in_r²SCAN": 4.9, "change_of_the_vacuum_level_from_the_clean_face's_in_r²SCAN_eV": 1.29}, "lines": [{"line": "Si 2p3/2", "atom": "Si1", "which_is": "Si in SiH2, bonded to 2 H, and to 2 O and Zr of the surface", "atoms_like_it_with_itself": 1, "bond_lengths_ang": {"H": [1.47, 1.51], "surface O": [1.64, 1.66], "surface Zr": [3.07]}, "height_over_the_clean_face's_outermost_heavy_atom_ang": 0.8, "binding_energy_eV": {"r²SCAN": 106.51, "HSE06": 106.6, "PBEsol": 106.36}, "shifts": [{"from": "free SiH2I2's Si bonded to 2 H and 2 I", "eV": {"r²SCAN": -1.52, "HSE06": -1.48, "PBEsol": -1.61}, "initial-state_part_in_r²SCAN_eV": -0.84, "final-state_part_in_r²SCAN_eV": -0.68}], "in_r²SCAN": {"bader_charge_without_and_with_the_hole_e": [2.92, 2.52], "species'_gain_of_bader_electrons_with_the_hole": 0.44, "correction_for_the_hole's_images_already_included_eV": 2.54}}, {"line": "I 3d5/2", "atom": "I2", "which_is": "I, bonded to 2 Zr of the surface", "atoms_like_it_with_itself": 1, "bond_lengths_ang": {"surface Zr": [3.17, 3.2]}, "height_over_the_clean_face's_outermost_heavy_atom_ang": 1.0, "binding_energy_eV": {"r²SCAN": 623.47, "HSE06": 623.51, "PBEsol": 623.59}, "shifts": [{"from": "free SiH2I2's I bonded to Si", "eV": {"r²SCAN": -3.17, "HSE06": -3.13, "PBEsol": -3.05}, "initial-state_part_in_r²SCAN_eV": -1.63, "final-state_part_in_r²SCAN_eV": -1.54}], "in_r²SCAN": {"bader_charge_without_and_with_the_hole_e": [-0.63, 0.06], "species'_gain_of_bader_electrons_with_the_hole": 0.26, "correction_for_the_hole's_images_already_included_eV": 2.51}}, {"line": "I 3d5/2", "atom": "I3", "which_is": "I (which has no bond to the surface)", "atoms_like_it_with_itself": 1, "hydrogen_bonds": ["accepted from O, 2.39 Å from the H", "accepted from O, 2.81 Å from the H", "accepted from O, 2.36 Å from the H"], "height_over_the_clean_face's_outermost_heavy_atom_ang": 2.5, "binding_energy_eV": {"r²SCAN": 622.74, "HSE06": 622.73, "PBEsol": 622.91}, "shifts": [{"from": "free SiH2I2's I bonded to Si", "eV": {"r²SCAN": -3.89, "HSE06": -3.91, "PBEsol": -3.74}, "initial-state_part_in_r²SCAN_eV": -2.69, "final-state_part_in_r²SCAN_eV": -1.2}], "in_r²SCAN": {"bader_charge_without_and_with_the_hole_e": [-0.69, 0.09], "species'_gain_of_bader_electrons_with_the_hole": 0.23, "correction_for_the_hole's_images_already_included_eV": 2.78}}, {"line": "Zr 3d5/2", "atom": "Zr4", "which_is": "surface Zr bonded to 7 O and H, and to Si of the species", "atoms_like_it_with_itself": 1, "bond_lengths_ang": {"O": "2.03 to 2.65", "H": [2.27], "species Si": [3.07]}, "height_over_the_clean_face's_outermost_heavy_atom_ang": -1.2, "doubt": "Its energy was slow to settle, probably as electrons drifted into a level that the hole pulls down. So every functional's value may include some or all of that transfer, and a measured line may be split, or lie higher. ", "binding_energy_eV": {"r²SCAN": 186.37, "HSE06": 186.44, "PBEsol": 186.01}, "shifts": [{"from": "the substrate's own line", "eV": {"r²SCAN": 0.27, "HSE06": 0.32, "PBEsol": 0.23}, "initial-state_part_in_r²SCAN_eV": 0.27, "final-state_part_in_r²SCAN_eV": 0.0}], "in_r²SCAN": {"bader_charge_without_and_with_the_hole_e": [2.64, 2.65], "correction_for_the_hole's_images_already_included_eV": 2.35}}, {"line": "O 1s", "atom": "O5", "which_is": "surface O bonded to 3 Zr, and to Si of the species", "atoms_like_it_with_itself": 1, "bond_lengths_ang": {"Zr": [2.14, 2.65, 2.65], "species Si": [1.64]}, "height_over_the_clean_face's_outermost_heavy_atom_ang": -0.7, "binding_energy_eV": {"r²SCAN": 535.76, "HSE06": 535.76, "PBEsol": 535.82}, "shifts": [{"from": "the substrate's own line", "eV": {"r²SCAN": 1.1, "HSE06": 1.12, "PBEsol": 0.99}, "initial-state_part_in_r²SCAN_eV": 0.59, "final-state_part_in_r²SCAN_eV": 0.51}], "in_r²SCAN": {"bader_charge_without_and_with_the_hole_e": [-1.53, -0.91], "correction_for_the_hole's_images_already_included_eV": 2.41}}, {"line": "Zr 3d5/2", "atom": "Zr6", "which_is": "surface Zr bonded to 6 O, and to I of the species", "atoms_like_it_with_itself": 2, "bond_lengths_ang": {"O": [2.07, 2.1, 2.11, 2.14, 2.17, 2.21], "species I": [3.17]}, "height_over_the_clean_face's_outermost_heavy_atom_ang": -1.8, "binding_energy_eV": {"r²SCAN": 186.27, "HSE06": 186.31, "PBEsol": 185.95}, "shifts": [{"from": "the substrate's own line", "eV": {"r²SCAN": 0.17, "HSE06": 0.18, "PBEsol": 0.16}, "initial-state_part_in_r²SCAN_eV": 0.23, "final-state_part_in_r²SCAN_eV": -0.06}], "in_r²SCAN": {"bader_charge_without_and_with_the_hole_e": [2.6, 2.6], "correction_for_the_hole's_images_already_included_eV": 2.33}}, {"line": "O 1s", "atom": "O7", "which_is": "surface O bonded to H and Zr, and to Si of the species", "atoms_like_it_with_itself": 1, "bond_lengths_ang": {"H": [1.01], "Zr": [2.37], "species Si": [1.66]}, "hydrogen_bonds": ["donated to I, 2.36 Å from the H"], "height_over_the_clean_face's_outermost_heavy_atom_ang": 0.7, "binding_energy_eV": {"r²SCAN": 537.0, "HSE06": 537.0, "PBEsol": 536.99}, "shifts": [{"from": "the substrate's own line", "eV": {"r²SCAN": 2.34, "HSE06": 2.37, "PBEsol": 2.16}, "initial-state_part_in_r²SCAN_eV": 1.2, "final-state_part_in_r²SCAN_eV": 1.14}], "in_r²SCAN": {"bader_charge_without_and_with_the_hole_e": [-1.48, -0.91], "correction_for_the_hole's_images_already_included_eV": 2.57}}], "agreement_of_the_functionals": {"shifts_whose_sign_they_agree_on": 7, "shifts_whose_sign_they_disagree_on": 0, "their_mean_span": "0.13 eV, or 7% of the shifts' mean size"}, "clean_face's_top_atoms'_binding_energies_in_r²SCAN_eV": ["O bonded to H and 2 Zr, 0.0 Å deep: 535.68", "O bonded to H and 2 Zr, 0.3 Å deep: 536.22", "Zr bonded to 7 O, 1.2 Å deep: 186.55", "O bonded to 3 Zr, 1.2 Å deep: 534.07", "Zr bonded to 6 O, 1.7 Å deep: 185.88", "O bonded to 4 Zr, 2.6 Å deep: 534.58", "Zr bonded to 7 O, 2.0 Å deep: 186.24", "O bonded to 3 Zr, 1.8 Å deep: 534.34", "O bonded to 3 Zr, 2.8 Å deep: 534.17"], "structure": {"about": "In Å, with z along the outward normal. The atoms with lines are numbered, and the rest of the species and the slab's nearest atoms follow.", "cell_ang": [[11.97, 0.0, 0.0], [-4.981, 11.115, 0.0], [0.0, 0.0, 23.0]], "atoms": ["Si1 0.00 0.00 0.00", "I2 3.12 1.74 0.25", "I3 -3.29 0.63 1.68", "Zr4 -1.25 -1.94 -2.03", "O5 0.64 -0.16 -1.49", "Zr6 2.39 0.46 -2.56", "O7 -0.65 1.52 -0.06", "H 0.89 -0.25 1.14", "H -1.06 -1.08 0.07", "H -1.49 1.57 0.50", "O -0.07 -2.45 -3.59", "O -2.11 -3.79 -1.80", "O 4.33 -0.03 -2.02", "O 2.60 -1.54 -3.15", "O -1.91 0.06 -2.04", "O 3.53 2.05 -3.35", "O -2.82 -1.81 -3.46", "O 1.11 2.22 -2.61", "O 1.82 0.38 -4.70", "O 0.56 -2.90 -1.08", "Zr -0.89 1.81 -2.40", "H 7.26 0.92 -0.22", "O -3.49 -1.71 -1.10", "H 1.02 -2.59 -0.30", "H -3.62 -1.45 -0.17", "O -1.32 3.71 -2.08", "H 1.19 4.15 -0.32", "O 4.20 3.89 -1.79", "Zr 5.31 2.02 -2.07", "Zr -4.15 -3.24 -2.56", "O 6.91 0.93 -1.14", "O 4.26 0.10 -5.34", "Zr 2.92 -1.47 -5.28"]}, "run_times": ["the ground state of a slab in VASP, in PBEsol and then r²SCAN and then HSE06, with its answer to a field (131 atoms): 5,167 s on 16 vCPUs (AMD EPYC).", "a core hole of a slab in VASP, in PBEsol and then r²SCAN and then HSE06, 7 runs (131 atoms): 1,570 to 3,259 s each on 16 vCPUs (AMD EPYC)."]}